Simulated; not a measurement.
{"formula": "CuGe", "space_group": "P6_3/mmc", "property": "core-level shift in X-ray photoemission", "of": {"line": "Cu 2p", "reference": "copper, in space group 225"}, "method": {"name": "r²SCAN without spin–orbit coupling, with a core electron lifted to the Fermi level on one atom in a supercell of 72 atoms, and the valence electrons relaxed (ΔSCF). Our own script subtracts the reference crystal's result", "program": "VASP 6.6.1", "known_error": "In our tests on 43 lines of metals it missed the measured shifts by 0.3 eV on average, and Pd's and Pt's in intermetallics were about 0.6 too high."}, "notes": ["A positive shift is a higher binding energy than the reference's. The initial-state part is from the level's depth in the ground state, and the screening part is positive where the hole is screened less well than in the reference. Satellites, vibrations and surfaces are left out.", "The level's depth is from the crystal's own cell, and the screening part from two runs of the supercell with the same settings, with the hole and without. There the hole's atom is a species of its own, and the others may have softer PAW files.", "The reference was calculated at its measured structure."], "structure": {"cell": {"a": 3.797, "c": 4.887}, "sites": [["Cu", "2a", 0, 0, 0], ["Ge", "2c", "1/3", "2/3", 0.25]], "relaxed_in": "r²SCAN", "starting_structure": "a calculated one from the Alexandria database"}, "values": {"binding_energy_from_the_fermi_level_eV": 933.54, "binding_energy_shift_eV": 0.84, "initial_state_part_eV": 0.98, "screening_part_eV": -0.13, "counted_from": "the Fermi level", "reference_counted_from": "the Fermi level"}, "ground_state": {"method": "r²SCAN", "program": "our DFT code", "energy_above_hull_meV_per_atom": 119, "magnetic_order": "none"}, "run_times": {"this_property": ["VASP, r²SCAN ground state with its core levels, 2 runs: 18 s (1 atom, 26×26×26 k-mesh) and 63 s (4 atoms, 4,200 k-points) on 16 vCPUs (AMD EPYC).", "VASP, r²SCAN ΔSCF core-level binding energy from a ground state and a core-hole run, 2 runs: 3.9 min (27 atoms, 4×4×4 k-mesh) and 20 min (72 atoms, 36 k-points) on 16 vCPUs.", "Together these used 6.6 vCPU-hours.", "Its runs, timed or not, include those on its reference."]}}